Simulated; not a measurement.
{"formula": "Mg3Nb6O11", "space_group": "P-3m1", "property": "point defect", "of": {"defect": "O vacancy", "site": ["O", "2d", "1/3", "2/3", 0.8123]}, "method": {"name": "r²SCAN supercell at one k-point, searched from several starting structures in PBEsol, relaxed in VASP, given its energies by single points in our DFT code, corrected for its size, and set against HSE06's band edges", "program": "VASP 6.6.1 for the supercells' structures, with our DFT code for their energies, our DFT code for the band edges and the permittivity, and pydefect 0.10.1 for the correction", "known_error": "Seven anion vacancies' levels were 0.6 eV from measured ones on average; formation energies were 0.5 eV off for Schottky and Frenkel pairs, nearly all in halides, and a like calculation of neutral oxygen vacancies was 0.8 eV off. All those tests but the oxygen vacancies' had VASP's energies for the supercells, and not our DFT code's. The cells weren't relaxed again in our DFT code, which would usually change the energies only slightly."}, "notes": ["Charges from +2 to −2 were calculated, in a supercell of 60 atoms whose images lie 9.6 Å apart. There, at one mean-value k-point, away from Γ, VASP relaxed twelve defect structures with PBEsol, and then, with r²SCAN, the best at each charge that the defect held. A relaxation stops, often at its first step in the second functional, once it is predicted to gain under 4 meV more in the first or 8 meV in the second, and that gain is counted. One that runs out of steps may have up to 50 meV left. The size correction (after Kumagai and Oba) uses a static permittivity of 10.3 to 14.3 by axis. Of three sites it is on the one that is lowest at a charge of 0, by 1.27 and 1.39 eV in PBEsol. Its other charges were started only there, and on another site its levels may differ.", "O₂ is taken as no richer than at 1000 K and 1 bar, and all else is at 0 K."], "values": {"host_band_gap_eV": 1.23, "stable_charges": [0], "transition_levels": [], "formation_energy_with_fermi_level_at_valence_band_top_eV": {"0": 0.94}, "formation_energy_with_fermi_level_in_mid_gap_eV": 0.94, "growth_for_these_energies": {"favours_the_defect": "most", "chemical_potentials_from_elements_at_0_K_eV": {"O": -4.48}, "in_equilibrium_with": ["elemental Nb", "solid MgO from the Materials Project"]}, "opposite_growth": {"chemical_potentials_from_elements_at_0_K_eV": {"O": -4.08}, "in_equilibrium_with": ["solid MgNb₂O₄ from our own calculations"], "adds_to_formation_energy_eV": 0.4}}, "structure": {"cell": {"a": 6.049, "c": 7.467}, "sites": [["Mg", "1a", 0, 0, 0], ["Mg", "2d", "1/3", "2/3", 0.0765], ["Nb", "6i", 0.1544, 0.8456, 0.653], ["O", "2d", "1/3", "2/3", 0.8123], ["O", "3f", 0.5, 0, 0.5], ["O", "6i", 0.1559, 0.8441, 0.1733]], "relaxed_in": "r²SCAN", "starting_structure": "a measured one from the Crystallography Open Database"}, "ground_state": {"method": "r²SCAN", "program": "our DFT code", "energy_above_hull_meV_per_atom": 0, "magnetic_order": "none"}, "notes_on_the_results": {"notes": ["Aligned by the mean electrostatic potential, HSE06's valence-band top lies 0.40 eV below r²SCAN's, and its conduction-band bottom 0.34 eV above r²SCAN's, whose gap is 0.50 eV with the supercell's settings. Unless it is said below, a deep level stays put while those edges move, so its depth changes by that edge's shift.", "The formation energies and levels are from single points in our DFT code with r²SCAN, at the same k-point, on the structures that VASP relaxed: the perfect cell's and the defect's at a charge of 0. The elements' energies are our DFT code's too, as the chemical potentials are. The structures, the spins and the orbitals that decide which states count are VASP's. So are r²SCAN's own gap and band edges above.", "The defect is neutral at every Fermi level, with no level in the gap.", "At a charge of 0, its nearest Mg (at first 1.97 Å away) moves about 0.15 Å inwards, and its 3 nearest Nb (at first 2.22 Å away) move about 0.05 Å inwards.", "The remaining notes are on the crystal's structure and ground state.", "At its size, the gap in r²SCAN is typically 20 to 40% too narrow, by our tests, and can be under half the real one."]}, "run_times": {"this_property": ["Our DFT code, r²SCAN single point, 3 runs: from 5 s (20 atoms, 36 k-points) to 22 s (59 atoms, 1 k-point) on 4 vCPUs (Intel Xeon), summing to 43 s.", "Our DFT code, HSE06 single point with band energies (20 atoms, 100 k-points, bands at 2 k-points): 1.9 min on 16 vCPUs (AMD EPYC).", "Our DFT code, r²SCAN single point with band energies (20 atoms, 100 k-points, bands at 4 k-points): 6 s on 4 vCPUs (AMD EPYC).", "Our DFT code, r²SCAN DFPT Γ-point phonons, permittivity and Born charges with their ground state (20 atoms, 5×5×5 k-mesh, 5×5×5 k-mesh for the density and further k-points of its own for the field's response): 3.2 min on 4 vCPUs (Intel Xeon Platinum 8488C).", "pydefect, finite-size charge corrections, 8 runs: 2 s each on 4 vCPUs (AMD EPYC), summing to 16 s.", "Its runs, timed or not, include those on the perfect crystal, and any on an element, but not those behind its hull of competing phases."]}}